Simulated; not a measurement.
{"formula": "Ce5UN6", "space_group": "C2/m", "property": "relaxed structure and formation energy", "method": {"name": "r²SCAN", "program": "dft", "known_error": "On compounds of Pa to Cm in our tests, with or without rVV10, it missed over 50 measured formation enthalpies by 0.07 to 0.08 eV per atom and 147 volumes by 2.2% on average. Its competing phases and elements may have used any of our builds. Put on one zero, their energies agreed within 0.13 meV per atom in nine of ten, but about one magnetic run in fifty ended in another state."}, "notes": ["A learned potential took the relaxation's first steps, and DFT finished it. No distortion of lower symmetry was looked for, except any that an order of spins or orbitals brings, so the crystal may be unstable against one.", "The values with spin–orbit coupling rest on a further run, with no atom moved and the spins started along c. All the others leave it out. With Pa to Cm we haven't tested the coupling's effect on the formation energy against measurement, and it can differ much between functionals and between programs.", "The hull is built from a list of measured and predicted phases of these elements, in the same method. Most of those were relaxed by a learned potential and then loosely by DFT, which in a few left the potential's cell as it was.", "In our tests the cohesive energies of Th to Cm missed by up to 1 eV per atom.", "The states at the Fermi level are averaged over about 0.1 eV.", "A label such as Ce1 counts that element's sites, in the structure's order.", "The formation energy is relative to fcc Ce, α-U and N₂ molecules.", "Our list of phases has no other structure of this formula, so none was compared.", "r²SCAN leaves the 4f electron of trivalent Ce at the Fermi level, which can make an insulator a metal. A partly filled 4f shell has several states in r²SCAN, and a calculation can end in one that is up to 0.1 eV per atom above the lowest.", "A partly filled 5f shell has several states in r²SCAN, and a calculation can end in one that is up to 0.1 eV per atom above the lowest, with another gap and another ranking of the magnetic orders. In our tests, r²SCAN's volumes for metals with moments on uranium ran from 4% too small to 7% too large. In our tests against measurement, r²SCAN bound U₂N₃ too strongly, by 0.12 to 0.15 eV per atom, though it had UN's formation energy right.", "The moments on uranium are the spins alone, without the orbital moment, which opposes the spin and is usually as large or larger. The real moments on uranium, and their order, may be quite different, and in many such metals they vanish.", "Uranium has no stable isotope, so this crystal is radioactive.", "DFT can miss strong correlation in the 5f bands of uranium, so the real states at the Fermi level may be quite different.", "r²SCAN can give a metal moments that are too large, or that the real one lacks, and can choose the wrong order.", "The moment on Ce is the spin alone, without the orbital moment, which opposes the spin and is usually larger."], "caution": "Some of these results are doubtful; see the notes after them.", "values": {"formation_energy_eV_per_atom": -1.694, "energy_above_hull_meV_per_atom": 0, "cohesive_energy_eV_per_atom": 6.2, "band_gap_eV": 0.0, "states_at_fermi_level_per_eV_per_atom": 0.49, "unenhanced_sommerfeld_coefficient_mJ_per_K2_per_mol_of_atoms": 1.15, "density_g_per_cm3": 8.81, "volume_Å3_per_atom": 16.06, "magnetic_order": "antiferromagnetic", "kind_of_order_is_decided_in_this_method": false, "net_moment_μB_per_formula_unit": 0.0, "formation_energy_with_spin_orbit_eV_per_atom": -1.709, "band_gap_with_spin_orbit_eV": 0.0, "states_at_fermi_level_with_spin_orbit_per_eV_per_atom": 0.53, "dimensions_of_bonding": 3, "is_polar": false, "nearest_neighbours_Å": {"U–N": 2.32, "Ce–N": 2.53}, "neighbours": {"Ce1": "6 N (4 at 2.53 and 2 at 2.69 Å), 10 Ce (2 at 3.55, 4 at 3.56 and 4 at 3.58 Å) and 2 U at 3.57 Å [CeN₆ octahedron, angles 81 to 99°]", "Ce2": "6 N (4 at 2.53 and 2 at 2.71 Å), 10 Ce at 3.55 to 3.61 Å and 2 U at 3.58 Å [CeN₆ octahedron, angles 81 to 95°]", "Ce3": "6 N (4 at 2.53 and 2 at 2.55 Å), 9 Ce (5 at 3.56 and 4 at 3.57 Å) and 3 U at 3.57 Å [CeN₆ octahedron, angles 81 to 95°]", "U": "6 N (4 at 2.32 and 2 at 2.35 Å) and 12 Ce (8 at 3.57 and 4 at 3.58 Å) [UN₆ octahedron]", "N1": "1 U at 2.35 Å and 5 Ce (2 at 2.53, 2 at 2.55 and 1 at 2.69 Å)", "N2": "1 U at 2.32 Å and 5 Ce (4 at 2.53 and 1 at 2.71 Å)"}, "lowest_mixture_of_other_formulas": [{"formula": "Ce3UN4", "space_group": "Cmmm", "share_of_atoms": 0.667, "formation_energy_eV_per_atom": -1.673, "structure_is_from": "Alexandria"}, {"formula": "CeN", "space_group": "Fm-3m", "share_of_atoms": 0.333, "formation_energy_eV_per_atom": -1.7, "structure_is_from": "the Materials Project"}], "energy_above_that_mixture_meV_per_atom": -12}, "structure": {"cell": {"a": 6.183, "b": 10.702, "c": 6.175, "beta": 109.37}, "sites": [["Ce", "2a", 0, 0, 0], ["Ce", "4g", 0, 0.3312, 0], ["Ce", "4h", 0, 0.1664, 0.5], ["U", "2d", 0, 0.5, 0.5], ["N", "4i", 0.2709, 0, 0.7365], ["N", "8j", 0.2301, 0.3465, 0.7296]], "relaxed_in": "r²SCAN", "before_relaxation": {"source": "a calculated one from the Alexandria database", "space_group": "C2/m", "cell": {"a": 6.141, "b": 10.615, "c": 6.129, "beta": 109.5}, "sites": [["Ce", "2a", 0, 0, 0], ["Ce", "4g", 0, 0.331, 0], ["Ce", "4h", 0, 0.1662, 0.5], ["U", "2d", 0, 0.5, 0.5], ["N", "4i", 0.2695, 0, 0.7369], ["N", "8j", 0.2315, 0.3457, 0.7315]]}}, "notes_on_the_results": {"notes": ["Through their 6 N, Ce1 and Ce2 each share edges with 10 Ce and 2 U, and corners with 4 Ce (Ce–N–Ce 171 to 172°) and 2 U. Through its 6 N, Ce3 shares edges with 9 Ce and 3 U, and corners with 6 Ce (Ce–N–Ce 171 to 172°). Through its 6 N, U shares edges with 12 Ce, and corners with 6 Ce.", "The relaxed crystal is itself among the listed phases, one from Alexandria.", "The magnetic order is undecided, since the lowest states are too close to rank with confidence."]}, "run_times": {"relaxation_and_ground_state": ["The learned potential PET-OMat, first guess at the structure, which DFT may not use (12 atoms): 6 s on 4 vCPUs (AMD EPYC).", "r²SCAN single point (12 atoms, 60 k-points, spin-polarised): 2.7 min on 4 vCPUs (Intel Xeon).", "r²SCAN relaxation, 3 runs (spin-polarised): from 8.4 min (12 atoms, 6×6×6 k-mesh, 6 steps) to 19 min (24 atoms, 256 k-points, 6 steps) on 16 vCPUs (Intel Xeon), summing to 37 min.", "r²SCAN single point, 50 runs: from 10 s (12 atoms, 294 k-points, spin-polarised, light settings) to 2.2 min (24 atoms, 256 k-points, spin-polarised) on 16 vCPUs, summing to 33 min.", "r²SCAN single point with band energies (24 atoms, 256 k-points, bands at 292 k-points, spin-polarised): 3.7 min on 16 vCPUs (Intel Xeon).", "r²SCAN single point with density of states (24 atoms, 60 k-points, 480-point k-mesh for the density of states, spin-polarised): 1.9 min on 16 vCPUs (Intel Xeon).", "r²SCAN+SOC single point with density of states (24 atoms, 60 k-points, 480-point k-mesh for the density of states): 4.6 min on 16 vCPUs (Intel Xeon).", "Together these used 22 vCPU-hours."]}}